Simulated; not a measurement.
{"formula": "Zr3Fe8Co", "space_group": "R3m", "property": "magnetocrystalline anisotropy and orbital moments", "method": {"name": "r²SCAN with spin–orbit coupling, in the projected form, by second variation, summed by tetrahedra, without the spins' canting", "program": "dft", "known_error": "On 20 ferromagnetic metals in our tests, given their measured structures and orders, it had the measured easy direction for 16 and the anisotropy constant within a factor of two for 10, but another order can reverse its sign. r²SCAN has no unique form for spins that can tilt. On 60 random magnets with small cells, in the DFT code but with smearing, older PAW data and coarser k-meshes, the spin–orbit part in its multicollinear form, which we trust less, differed from the projected form's by a median of 21%, and had the other sign for 6."}, "notes": ["The anisotropy is for 0 K, and includes the dipolar energy. We haven't tested the orbital moments against measurements.", "An element's sites are numbered as they come in the structure.", "The remaining notes are on the crystal's structure and ground state.", "r²SCAN puts the magnetic metals Cr, Fe and Co too low in energy beside many of their compounds, so one that has been made can seem unstable, most of all where that element is among its competing phases.", "r²SCAN can give a metal moments that are too large, or that the real one lacks, and can choose the wrong order."], "structure": {"cell": {"a": 4.93, "c": 24.185}, "sites": [["Zr", "3a", 0, 0, 0], ["Zr", "3a", 0, 0, 0.1288], ["Zr", "3a", 0, 0, 0.511], ["Fe", "3a", 0, 0, 0.3161], ["Fe", "3a", 0, 0, 0.8165], ["Fe", "9b", 0.1672, 0.8328, 0.3987], ["Fe", "9b", 0.1671, 0.8329, 0.9007], ["Co", "3a", 0, 0, 0.6314]], "relaxed_in": "r²SCAN", "starting_structure": "a calculated one from the Alexandria database"}, "values": {"anisotropy_constant_MJ_per_m3": -0.56, "anisotropy_energy_meV_per_magnetic_atom": -0.066, "easy_plane_at_right_angles_to": "c", "direction_is_clear_of_the_k_point_error": true, "field_that_turns_it_out_of_the_plane_T": 1.2, "spin_magnetisation_T": 1.22, "orbital_moments_μB": {"spins along c": {"Zr1": -0.022, "Zr2": -0.019, "Zr3": -0.014, "Fe1": 0.054, "Fe2": 0.044, "Fe3": 0.045, "Fe4": 0.048, "Co": 0.127}, "spins along a": {"Zr1": -0.023, "Zr2": -0.02, "Zr3": -0.017, "Fe1": 0.051, "Fe2": 0.043, "Fe3": 0.047, "Fe4": 0.05, "Co": 0.124}}}, "ground_state": {"method": "r²SCAN", "program": "dft", "energy_above_hull_meV_per_atom": 80, "magnetic_order": "ferrimagnetic"}, "notes_on_the_results": {"notes": ["Spin–orbit coupling is added to the collinear state by second variation. In r²SCAN the spin moments within atomic spheres are Zr1 −0.59, Zr2 −0.72, Zr3 −0.60, Fe1 2.65, Fe2 2.52, Fe3 2.53, Fe4 2.50, Co 2.04 μB. The magnetic atoms are taken to be those of Fe1, Fe2, Fe3, Fe4 and Co.", "The spins lie in the plane at right angles to c. Along c they cost 0.066 meV per magnetic atom more, so K = −0.56 MJ/m³, to within about 0.12 from the k-points and how they are summed.", "In meV per magnetic atom, the energy along a less that along c is made of −0.0364 from spin–orbit coupling in second variation with smearing, −0.0288 from removing the smearing and −0.0005 from the dipolar fields between the atoms (without a sample's shape). Half the change in each element's spin–orbit energy is Zr +0.0089, Fe −0.0401, Co −0.0014. That splits what two elements cause together equally between them, and would add up to the first part if second order were exact. The shares leave out what removing the smearing adds, so they are at best a rough guide to which element causes the anisotropy.", "Orbital moments are means over a site's atoms, projected on orthogonalised (Löwdin) atomic orbitals, in second variation, and positive where parallel to the atom's spin.", "As a magnet it has no easy axis, and so no magnetic hardness.", "The dipolar part is summed over the spin density of the run without spin–orbit coupling. It leaves out each atom's field on itself, taking an atom to be all the points that lie nearest to it.", "In its projected form, r²SCAN sees the spin density only along the direction that is being tested, so a tilt of the spins away from that direction has no exchange field. Symmetry lets the spins cant when they lie along some of these directions. The projected form leaves out the energy of that canting, which can exceed the whole anisotropy, and reverse its sign.", "The finest k-mesh has 6,912 points. The directions' energies are summed on it by tetrahedra, which have no smearing but converge more slowly with the k-mesh. The density, the spin and orbital moments and the elements' shares have a Gaussian smearing of 0.1 eV. The PAW data and the cutoff, of 561 eV, are the defaults of the DFT code."]}, "run_times": {"this_property": ["r²SCAN single point (12 atoms, 256 k-points, spin-polarised): 1.7 min on 8 vCPUs (Intel Xeon).", "NumPy and SciPy, dipolar sum over the spin density: 8 s on 8 vCPUs (Intel Xeon).", "r²SCAN single point with force-theorem magnetic anisotropy, continued from the converged state, 2 runs (12 atoms, 256 k-points, spin-polarised): 9.0 min (2,048-point k-mesh for the non-self-consistent bands) and 21 min (6,912-point k-mesh for the non-self-consistent bands) on 8 vCPUs (Intel Xeon).", "Together these used 4.3 vCPU-hours."]}}